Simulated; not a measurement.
{"title": "Diffusion of Ni through Zr, as an interstitial", "series": ["Guests in Zr, between the sites", "Ni in elemental metals, between the sites"], "method": "Plane-wave PAW DFT in our DFT code, in a neutral periodic cell of the ideal crystal, of fixed size, at 0 K, with no zero-point energy or spin–orbit coupling. The learned potential PET-MAD-S 1.6 proposed starting structures, and gives none of the values. r²SCAN relaxed them with quicker settings: a 2×2×2 k-mesh, a smearing of 0.2 eV, coarser grids, larger cores for a host's late metals, and plane waves that fade out around 390 eV. r²SCAN's energies are single points at those structures, on a 5×5×4 mesh (interpolated from a coarser one) with that cutoff at 510 eV and a search for lower electronic and magnetic states, and are extrapolated from a smearing of 0.1 eV to none. PBEsol, RPBE and optB86b-vdW gave single points on the coarse mesh, with spin only where r²SCAN has moments and with those structures stretched to each one's own lattice, and take r²SCAN's correction for the mesh.", "search": "The potential found 3 forms and tried 22 paths between them. r²SCAN then made 15 relaxations, screened the saddles that could matter by single points, and made 21 climbing-image elastic bands, from bent starts. No saddle's vibrations were calculated. The search lets the guest push out a host atom that stays near, but adds no other defect to the ideal crystal. This is diffusion through the perfect lattice, while in a real film grain boundaries are often much faster.", "definitions": "The migration barrier is the highest saddle of the lowest path found on which the guest can travel without end, over the defect's lowest form. The highest saddle over the guest's own element is the solution energy plus the barrier. The guest comes from face-centred cubic Ni, whose atoms' moments, in μB, are 0.7 in r²SCAN, 0.6 in PBEsol, 0.7 in RPBE and 0.6 in optB86b-vdW. A relaxation volume is by how much the defect would swell the crystal at a fixed shape (which the bulk modulus also assumes), and directions are on the conventional cell's three axes.", "known_errors": "Against measurements, the main method's activation energies, by the lower of both routes, were 24% off on average (0.28 eV, and at worst 56% too low, for Ni in Zr) for 5 fast diffusers in Ti and Zr. Differences between guests in one host were off by 0.26 eV, which is 26% of their mean size, and 6 of the 6 over 0.3 eV had the right sign. That misses our mark for the values. The barrier wasn't checked apart from the other terms. In tests, a final mesh 1.6 times as dense moved 9 barriers by 0.01 eV on average (0.4% of their size, and 0.03 eV at most), and 21 vacancies' formation energies by 0.03 eV on average (1.4% of their size, and 0.13 eV at most). Cells of twice the size moved 14 barriers by 0.09 eV on average (3.0% of their size, and 0.39 eV at most), and 12 vacancies' formation energies by 0.07 eV on average (2.3% of their size, and 0.29 eV at most). VASP in our DFT code's place moved 7 barriers by 0.01 eV on average (0.3% of their size, and 0.02 eV at most), and 4 vacancies' formation energies by 0.01 eV on average (0.3% of their size, and 0.02 eV at most). The search can miss a lower path or form. Of 53 routes that a test searched again, twice as hard and with other potentials, 4 ended with a saddle or a resting form over 0.1 eV lower, and 2 with one that much higher, by up to 23% of the barrier. ", "host": {"name": "Zr", "structure": "hexagonal close-packed", "space_group": "P6_3/mmc (194)", "r²SCAN lattice constants, Å": [3.245, 3.245, 5.155], "r²SCAN bulk modulus, GPa": 95, "supercell": "96 sites, at least 12.98 Å from their images"}, "values": {"migration barrier, eV": {"r²SCAN": 0.29, "PBEsol": 0.27, "RPBE": 0.31, "optB86b-vdW": 0.28}, "solution energy, eV": {"r²SCAN": 0.75, "PBEsol": 0.66, "RPBE": 0.7, "optB86b-vdW": 0.65}, "highest saddle over the guest's own element, eV": {"r²SCAN": 1.04, "PBEsol": 0.93, "RPBE": 1.01, "optB86b-vdW": 0.93}, "highest saddle over the guest on a host's site, eV": {"r²SCAN": 0.29, "PBEsol": 0.44, "RPBE": 0.54, "optB86b-vdW": 0.49}, "directions": "That barrier is for travel in all three dimensions.", "agreement": "r²SCAN, PBEsol, RPBE and optB86b-vdW put the migration barrier from 0.27 to 0.31 eV, a spread of 14% of r²SCAN's value."}, "rates": {"about": "Each is log₁₀ of a rate in s⁻¹, as ν exp(−E/kT) with that functional's energy. ν is 2.3 THz, the frequency in a sine-shaped well of the limiting hop's r²SCAN height, length and mass. That leaves out the entropy and the number of equivalent hops, which can add two or more decades, and an error of 0.1 eV is 0.75 decades at 400 °C. Where the barrier is under a few kT, this law doesn't hold.", "one interstitial's passages over the highest saddle": {"100 °C": {"r²SCAN": 8.4, "PBEsol": 8.7, "RPBE": 8.2, "optB86b-vdW": 8.6}, "400 °C": {"r²SCAN": 10.2, "PBEsol": 10.3, "RPBE": 10.0, "optB86b-vdW": 10.3}, "800 °C": {"r²SCAN": 11.0, "PBEsol": 11.1, "RPBE": 10.9, "optB86b-vdW": 11.1}}}, "the lowest form, in r²SCAN": {"form": "The guest lies off the sites, 1.78 Å from the nearest.", "guest's nearest atoms' distances, Å": {"Zr": [2.39, 2.43, 2.43, 2.58, 2.58, 2.82]}, "guest's moment, μB": 0.0, "relaxation volume, Å³": 13.6, "atoms around the guest (x y z from it, Å)": "Zr -1.46 0.83 1.70; Zr 0.62 1.71 -1.61; Zr -1.17 -1.40 -1.60; Zr 2.15 0.61 1.29; Zr 0.54 -2.18 1.29; Zr 2.13 -1.24 -1.38; Zr -2.56 1.47 -1.16; Zr 0.44 3.34 1.15"}, "the highest saddle, in r²SCAN": {"on a hop in which": "the guest moves 2.23 Å", "guest's nearest atoms' distances, Å": {"Zr": [2.32, 2.36, 2.53, 2.58]}, "guest's moment, μB": 0.0, "relaxation volume, Å³": 12.0, "atoms around the guest (x y z from it, Å)": "Zr -1.70 -1.08 -1.17; Zr 0.86 0.40 2.16; Zr 0.77 2.31 -0.70; Zr 2.41 -0.62 -0.68; Zr -2.42 0.31 1.78; Zr -0.85 -2.39 1.78; Zr 0.58 0.26 -3.07; Zr -2.41 2.10 -0.81; Zr 0.69 -3.30 -0.80"}, "path": {"about": "Energies here are r²SCAN's with the quicker settings, over form A, which is the lowest with the final ones. These hops can be repeated without end, and each round advances the guest by 2.58 Å along [0 0 1] on average.", "forms": {"A": {"energy, eV": 0.0, "form": "The guest lies off the sites, 1.78 Å from the nearest."}, "B": {"energy, eV": 0.27, "form": "The guest lies off the sites, 1.74 Å from the nearest."}}, "hops": [{"from": "A", "to": "B", "in which": "the guest moves 1.37 Å", "top, eV": 0.31}, {"from": "B", "to": "A", "in which": "the guest moves 1.37 Å", "top, eV": 0.31}, {"from": "A", "to": "A", "in which": "the guest moves 1.17 Å", "top, eV": 0.02}]}, "run_times": ["r²SCAN relaxation of the perfect supercell, in our DFT code (96 atoms): 91 s on 16 vCPUs (AMD EPYC).", "r²SCAN single points at the full cutoff, on the fine mesh with a search for lower electronic states, and on the coarse mesh, in our DFT code (96 atoms): 690 s on 32 vCPUs (AMD EPYC).", "single points in PBEsol, RPBE, optB86b-vdW, in our DFT code, 2 runs (96 to 97 atoms): 165 to 1,594 s each on 8 vCPUs (AMD EPYC).", "relaxations of a reference crystal or molecule in each functional, in our DFT code, 4 runs (1 to 2 atoms): 7 to 18 s each on 8 vCPUs (AMD EPYC).", "a search for forms and paths with the learned potential PET-MAD-S 1.6, which only proposes structures (97 atoms): 323 s on 8 vCPUs (AMD EPYC).", "a stretch of the search for the lowest path, which is many r²SCAN relaxations and elastic bands, in our DFT code, 6 runs (97 atoms): 2 to 5,937 s each on 16 vCPUs (AMD EPYC, Intel Xeon).", "r²SCAN single points at the full cutoff, on the fine mesh with a search for lower electronic states, and on the coarse mesh, in our DFT code, 5 runs (97 atoms): 1,002 to 1,762 s each on 16 vCPUs (AMD EPYC, Intel Xeon)."]}